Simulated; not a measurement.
{"series": "A free film of a compound in the phase monoclinic (P2₁/c) with (101) faces, 8 layers of cations thick, at its crystal's own lattice, bare", "what_changes": "the compound", "about": "These values are gathered from the members' own records, and the series may have further members that aren't given here. A pair of members is compared in the methods that have both. The methods disagree on it if two put it in opposite orders, each by more than any stated margin, and it's otherwise too close to tell if one is within that margin. Signs are counted likewise. A percentage is null where the mean size is within the margin. Agreement between methods doesn't show that they're right.", "quantities": [{"quantity": "the mean surface energy of its two faces, in J/m²", "methods_and_checks": ["Single points, in VASP unless another code is named, on r²SCAN+rVV10 structures that the learned potential PET-MAD searched, at 0 K with static nuclei. One-shot HSE06 is HSE06's energy and levels on r²SCAN+rVV10's orbitals, without self-consistency. r²SCAN+rVV10's bare surface energies, as means over Wulff shapes, against 17 measured on oxides, nearly all by calorimetry on powders: 28% off on average (our mark is 25%), and 7 are too large in size; the changes between them are 79% off (mark 50%), and 37 of 49 go the right way. This missed our marks. The measurements disagree too: monoclinic ZrO2 has 3.45 J/m² by its heat of solution (Radha et al., 2009), and 1.93 by that of adsorbing water (Drazin and Castro, 2015). r²SCAN+rVV10's shifts of the outer atoms, against 18 from diffraction on TiO2, Al2O3, MgO and ZnO: 64% off on average (our mark is 40%), and 12 are too large in size; 16 of 18 have the right sign. This missed our marks. A search with twice the effort, from another seed, found a lower form, by over 0.02 J/m², in 0 of 40 bare films that keep their phase. The largest gain was 0.00 J/m², or 0% of their mean surface energy. The records give the forms so found, but a film with no such start may have missed as much."], "members": [{"member": "HfO2", "r²SCAN+rVV10": 2.123, "r²SCAN": 1.869, "PBEsol": 1.762, "LDA": 2.01, "one-shot HSE06": 1.707, "HSE06": 1.701, "PBEsol in Quantum ESPRESSO": 1.743}, {"member": "ZrO2", "r²SCAN+rVV10": 1.929, "r²SCAN": 1.696, "PBEsol": 1.61, "LDA": 1.858, "one-shot HSE06": 1.574, "HSE06": 1.575}, {"member": "Hf0.5Zr0.5O2", "r²SCAN+rVV10": 2.008, "r²SCAN": 1.767, "PBEsol": 1.675, "LDA": 1.917, "one-shot HSE06": 1.629, "HSE06": 1.628}], "agreement": {"margin": 0.02, "all methods": {"on_each_member's_sign": {"agree": 3, "disagree": 0}, "on_each_pair's_order": {"agree": 3, "disagree": 0}}, "r²SCAN against r²SCAN+rVV10": {"on_each_member's_sign": {"agree": 3, "disagree": 0}, "on_each_pair's_order": {"agree": 3, "disagree": 0}, "mean_difference": -0.243, "mean_absolute_difference_as_percent_of_the_mean_size": 12.0, "mean_absolute_difference_in_changes_between_members_as_percent_of_their_mean_size": 10.8}, "PBEsol against r²SCAN+rVV10": {"on_each_member's_sign": {"agree": 3, "disagree": 0}, "on_each_pair's_order": {"agree": 3, "disagree": 0}, "mean_difference": -0.338, "mean_absolute_difference_as_percent_of_the_mean_size": 16.7, "mean_absolute_difference_in_changes_between_members_as_percent_of_their_mean_size": 21.6}, "LDA against r²SCAN+rVV10": {"on_each_member's_sign": {"agree": 3, "disagree": 0}, "on_each_pair's_order": {"agree": 3, "disagree": 0}, "mean_difference": -0.0917, "mean_absolute_difference_as_percent_of_the_mean_size": 4.5, "mean_absolute_difference_in_changes_between_members_as_percent_of_their_mean_size": 21.6}, "one-shot HSE06 against r²SCAN+rVV10": {"on_each_member's_sign": {"agree": 3, "disagree": 0}, "on_each_pair's_order": {"agree": 3, "disagree": 0}, "mean_difference": -0.383, "mean_absolute_difference_as_percent_of_the_mean_size": 19.0, "mean_absolute_difference_in_changes_between_members_as_percent_of_their_mean_size": 31.4}, "HSE06 against r²SCAN+rVV10": {"on_each_member's_sign": {"agree": 3, "disagree": 0}, "on_each_pair's_order": {"agree": 3, "disagree": 0}, "mean_difference": -0.385, "mean_absolute_difference_as_percent_of_the_mean_size": 19.1, "mean_absolute_difference_in_changes_between_members_as_percent_of_their_mean_size": 35.1}}}, {"quantity": "the film's energy over the compound's usual crystal, in meV per cation", "methods_and_checks": ["Single points, in VASP unless another code is named, on r²SCAN+rVV10 structures that the learned potential PET-MAD searched, at 0 K with static nuclei. One-shot HSE06 is HSE06's energy and levels on r²SCAN+rVV10's orbitals, without self-consistency. r²SCAN+rVV10's bare surface energies, as means over Wulff shapes, against 17 measured on oxides, nearly all by calorimetry on powders: 28% off on average (our mark is 25%), and 7 are too large in size; the changes between them are 79% off (mark 50%), and 37 of 49 go the right way. This missed our marks. The measurements disagree too: monoclinic ZrO2 has 3.45 J/m² by its heat of solution (Radha et al., 2009), and 1.93 by that of adsorbing water (Drazin and Castro, 2015). r²SCAN+rVV10's shifts of the outer atoms, against 18 from diffraction on TiO2, Al2O3, MgO and ZnO: 64% off on average (our mark is 40%), and 12 are too large in size; 16 of 18 have the right sign. This missed our marks. A search with twice the effort, from another seed, found a lower form, by over 0.02 J/m², in 0 of 40 bare films that keep their phase. The largest gain was 0.00 J/m², or 0% of their mean surface energy. The records give the forms so found, but a film with no such start may have missed as much."], "members": [{"member": "HfO2", "r²SCAN+rVV10": 676.3, "r²SCAN": 595.3, "PBEsol": 561.3, "LDA": 640.4, "one-shot HSE06": 543.7, "HSE06": 541.7}, {"member": "ZrO2", "r²SCAN+rVV10": 624.8, "r²SCAN": 549.2, "PBEsol": 521.4, "LDA": 601.9, "one-shot HSE06": 509.8, "HSE06": 510.0}, {"member": "Hf0.5Zr0.5O2", "r²SCAN+rVV10": 645.0, "r²SCAN": 567.3, "PBEsol": 537.7, "LDA": 615.7, "one-shot HSE06": 523.2, "HSE06": 522.7}], "agreement": {"margin": 3.0, "all methods": {"on_each_member's_sign": {"agree": 3, "disagree": 0}, "on_each_pair's_order": {"agree": 3, "disagree": 0}}, "r²SCAN against r²SCAN+rVV10": {"on_each_member's_sign": {"agree": 3, "disagree": 0}, "on_each_pair's_order": {"agree": 3, "disagree": 0}, "mean_difference": -78.1, "mean_absolute_difference_as_percent_of_the_mean_size": 12.0, "mean_absolute_difference_in_changes_between_members_as_percent_of_their_mean_size": 10.5}, "PBEsol against r²SCAN+rVV10": {"on_each_member's_sign": {"agree": 3, "disagree": 0}, "on_each_pair's_order": {"agree": 3, "disagree": 0}, "mean_difference": -109.0, "mean_absolute_difference_as_percent_of_the_mean_size": 16.7, "mean_absolute_difference_in_changes_between_members_as_percent_of_their_mean_size": 22.5}, "LDA against r²SCAN+rVV10": {"on_each_member's_sign": {"agree": 3, "disagree": 0}, "on_each_pair's_order": {"agree": 3, "disagree": 0}, "mean_difference": -29.4, "mean_absolute_difference_as_percent_of_the_mean_size": 4.5, "mean_absolute_difference_in_changes_between_members_as_percent_of_their_mean_size": 25.2}, "one-shot HSE06 against r²SCAN+rVV10": {"on_each_member's_sign": {"agree": 3, "disagree": 0}, "on_each_pair's_order": {"agree": 3, "disagree": 0}, "mean_difference": -123.0, "mean_absolute_difference_as_percent_of_the_mean_size": 19.0, "mean_absolute_difference_in_changes_between_members_as_percent_of_their_mean_size": 34.2}, "HSE06 against r²SCAN+rVV10": {"on_each_member's_sign": {"agree": 3, "disagree": 0}, "on_each_pair's_order": {"agree": 3, "disagree": 0}, "mean_difference": -124.0, "mean_absolute_difference_as_percent_of_the_mean_size": 19.1, "mean_absolute_difference_in_changes_between_members_as_percent_of_their_mean_size": 38.4}}}, {"quantity": "the film's gap, in eV", "methods_and_checks": ["Single points, in VASP unless another code is named, on r²SCAN+rVV10 structures that the learned potential PET-MAD searched, at 0 K with static nuclei. One-shot HSE06 is HSE06's energy and levels on r²SCAN+rVV10's orbitals, without self-consistency. The crystals' ionisation energies in HSE06, one-shot or self-consistent, against 9 from photoemission on oxides and GaN: 7% off on average (our mark is 10%), and 3 are too large in size; the changes between them are 71% off (mark 50%), and 24 of 27 go the right way. This missed our marks. A search with twice the effort, from another seed, found a lower form, by over 0.02 J/m², in 0 of 40 bare films that keep their phase. The largest gain was 0.00 J/m², or 0% of their mean surface energy. The records give the forms so found, but a film with no such start may have missed as much. One-shot gaps are wider than self-consistent ones by 10% in TiO2, 32% in CeO2, and within 5% of them in our other compounds that had both."], "members": [{"member": "HfO2", "r²SCAN+rVV10": 4.65, "one-shot HSE06": 5.62, "HSE06": 5.5}, {"member": "ZrO2", "r²SCAN+rVV10": 4.39, "one-shot HSE06": 5.59, "HSE06": 5.47}, {"member": "Hf0.5Zr0.5O2", "r²SCAN+rVV10": 4.62, "one-shot HSE06": 5.7, "HSE06": 5.52}], "agreement": {"margin": 0.05, "all methods": {"on_each_member's_sign": {"agree": 3, "disagree": 0}, "on_each_pair's_order": {"agree": 0, "disagree": 0, "too_close_to_tell": 3}}, "one-shot HSE06 against r²SCAN+rVV10": {"on_each_member's_sign": {"agree": 3, "disagree": 0}, "on_each_pair's_order": {"agree": 1, "disagree": 0, "too_close_to_tell": 2}, "mean_difference": 1.08, "mean_absolute_difference_as_percent_of_the_mean_size": 23.8, "mean_absolute_difference_in_changes_between_members_as_percent_of_their_mean_size": 88.5}, "HSE06 against r²SCAN+rVV10": {"on_each_member's_sign": {"agree": 3, "disagree": 0}, "on_each_pair's_order": {"agree": 0, "disagree": 0, "too_close_to_tell": 3}, "mean_difference": 0.943, "mean_absolute_difference_as_percent_of_the_mean_size": 20.7, "mean_absolute_difference_in_changes_between_members_as_percent_of_their_mean_size": 88.5}}}, {"quantity": "the crystal's ionisation energy through the film's faces, as their mean, in eV", "methods_and_checks": ["Single points, in VASP unless another code is named, on r²SCAN+rVV10 structures that the learned potential PET-MAD searched, at 0 K with static nuclei. One-shot HSE06 is HSE06's energy and levels on r²SCAN+rVV10's orbitals, without self-consistency. The crystals' ionisation energies in HSE06, one-shot or self-consistent, against 9 from photoemission on oxides and GaN: 7% off on average (our mark is 10%), and 3 are too large in size; the changes between them are 71% off (mark 50%), and 24 of 27 go the right way. This missed our marks. A search with twice the effort, from another seed, found a lower form, by over 0.02 J/m², in 0 of 40 bare films that keep their phase. The largest gain was 0.00 J/m², or 0% of their mean surface energy. The records give the forms so found, but a film with no such start may have missed as much. One-shot gaps are wider than self-consistent ones by 10% in TiO2, 32% in CeO2, and within 5% of them in our other compounds that had both."], "members": [{"member": "HfO2", "r²SCAN+rVV10": 6.31, "one-shot HSE06": 7.05, "HSE06": 6.97}, {"member": "ZrO2", "r²SCAN+rVV10": 6.2, "one-shot HSE06": 6.93, "HSE06": 6.85}, {"member": "Hf0.5Zr0.5O2", "r²SCAN+rVV10": 6.23, "one-shot HSE06": 6.97, "HSE06": 6.89}], "agreement": {"margin": 0.05, "all methods": {"on_each_member's_sign": {"agree": 3, "disagree": 0}, "on_each_pair's_order": {"agree": 2, "disagree": 0, "too_close_to_tell": 1}}, "one-shot HSE06 against r²SCAN+rVV10": {"on_each_member's_sign": {"agree": 3, "disagree": 0}, "on_each_pair's_order": {"agree": 2, "disagree": 0, "too_close_to_tell": 1}, "mean_difference": 0.737, "mean_absolute_difference_as_percent_of_the_mean_size": 11.8, "mean_absolute_difference_in_changes_between_members_as_percent_of_their_mean_size": 9.1}, "HSE06 against r²SCAN+rVV10": {"on_each_member's_sign": {"agree": 3, "disagree": 0}, "on_each_pair's_order": {"agree": 2, "disagree": 0, "too_close_to_tell": 1}, "mean_difference": 0.657, "mean_absolute_difference_as_percent_of_the_mean_size": 10.5, "mean_absolute_difference_in_changes_between_members_as_percent_of_their_mean_size": 9.1}}}, {"quantity": "the mean surface stress, in N/m", "methods_and_checks": ["Single points, in VASP unless another code is named, on r²SCAN+rVV10 structures that the learned potential PET-MAD searched, at 0 K with static nuclei. One-shot HSE06 is HSE06's energy and levels on r²SCAN+rVV10's orbitals, without self-consistency. It hasn't been checked against measurements. A search with twice the effort, from another seed, found a lower form, by over 0.02 J/m², in 0 of 40 bare films that keep their phase. The largest gain was 0.00 J/m², or 0% of their mean surface energy. The records give the forms so found, but a film with no such start may have missed as much."], "members": [{"member": "HfO2", "r²SCAN+rVV10": 0.62}, {"member": "ZrO2", "r²SCAN+rVV10": 0.72}, {"member": "Hf0.5Zr0.5O2", "r²SCAN+rVV10": 0.47}]}]}